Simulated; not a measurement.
{"formula": "Cs3RbOs2O8", "space_group": "P-3m1", "property": "refractive index and optical absorption", "method": {"name": "r²SCAN by independent particles, moved to HSE06's gap, without excitons, local fields, phonons or spin–orbit coupling", "program": "dft", "known_error": "We have no test on magnets, and in our tests on 54 other crystals with direct gaps over 1.2 eV, it missed the refractive index measured below the gap by 3% on average."}, "notes": ["In a magnet one shift for all transitions is crude, and those within an ion's own shell, which colour many such crystals, are missing. If p, d or f levels of Os form a band edge, spin–orbit coupling mixes them, which can brighten a weak or forbidden transition, though not one that parity forbids.", "Spin–orbit coupling, which is left out, may change the gap and this spectrum.", "The onsets share the error of HSE06's gap. In our one test on a magnet of a 4d or 5d metal HSE06's gap was about 2 eV wider than the measured one, and in 44 magnetic insulators of 3d metals it missed by 0.7 eV on average.", "The remaining notes are on the crystal's structure and ground state.", "With spin–orbit coupling a gap in r²SCAN is usually too narrow, so it needn't be nearer the real one than the gap without.", "The magnetic orders were compared without spin–orbit coupling, which is strong on Os, and can change which is lowest.", "r²SCAN can choose the wrong magnetic order, or give one to a crystal that really has none."], "caution": "Some of these results are doubtful; see the notes after them.", "structure": {"cell": {"a": 6.521, "c": 8.503}, "sites": [["Cs", "1a", 0, 0, 0], ["Cs", "2d", "1/3", "2/3", 0.3429], ["Rb", "1b", 0, 0, 0.5], ["Os", "2d", "1/3", "2/3", 0.7967], ["O", "2d", "1/3", "2/3", 1.0046], ["O", "6i", 0.187, 0.813, 0.7123]], "relaxed_in": "r²SCAN", "starting_structure": "a calculated one from the Alexandria database"}, "values": {"refractive_index_at_long_wavelengths": 1.81, "electronic_permittivity": 3.27, "refractive_index_at_589_nm": 1.87, "refractive_index_at_589_nm_by_polarisation": {"across c": 1.86, "along c": 1.91}, "birefringence_at_long_wavelengths": 0.055, "birefringence_at_589_nm": 0.059, "abbe_number": null, "onset_of_direct_absorption_at_1_per_μm_eV": 2.56, "onset_above_band_gap_eV": 0.04, "onset_of_direct_absorption_at_10_per_μm_eV": 3.42, "direct_absorption_at_589_nm_per_μm": 0, "efficiency_of_an_ideal_solar_cell_0.5_μm_thick_by_direct_absorption_percent": 7.5}, "ground_state": {"method": "r²SCAN", "program": "dft", "energy_above_hull_meV_per_atom": 27, "magnetic_order": "antiferromagnetic"}, "notes_on_the_results": {"notes": ["Every transition is moved up by 1.20 eV, which makes the least direct gap 2.55 eV, as in HSE06. The band gap in HSE06 is 2.52 eV, and without phonons nothing is absorbed between the two.", "The transition across r²SCAN's least direct gap is forbidden or nearly so: its Kane energy 2|p|²/m is under 0.01 eV. The first transition at that point whose mean Kane energy is 1 eV or more lies 2.99 eV higher.", "The polarisations' onsets lie close together: their spread, from where one reaches 1 per μm to where all do, is 0.08 eV.", "Up to 10 eV, the mean ε₂, smoothed by 0.1 eV, has 7 peaks, of which the lowest in energy and the most prominent are 0.58 at 2.7 eV, 4.2 at 5.6 eV, 4.8 at 7.0 eV and 4.2 at 7.8 eV.", "The mean index rises by 0.1440 from 656 to 486 nm, for an Abbe number of 6.1, which doesn't count, since the crystal absorbs at or near those wavelengths.", "Sunlight (AM1.5G) offers 5.9 mA/cm² above the band gap of 2.52 eV, of which a film 500 nm thick on a mirror, with no reflection at its front, absorbs 3.7. With only the radiative loss of a perfect absorber with that gap, a film's efficiency would be 7.5%.", "The order of its spins splits polarisations that the given structure makes alike, so the spread of the onsets is unsure, and the birefringence may owe something to that order.", "The remaining notes are on the crystal's structure and ground state.", "Without a U, the gap in r²SCAN of a compound with moments on an open d shell can be several times too narrow."]}, "run_times": {"this_property": ["HSE06 single point with band energies (28 atoms, 16 k-points, bands at 6 k-points, spin-polarised): 88 s on 32 vCPUs (Intel Xeon).", "r²SCAN single point with independent-particle optics (28 atoms, 72 k-points, 253 bands, k·p interpolation between the k-points, spin-polarised): 65 s on 16 vCPUs (AMD EPYC).", "r²SCAN single point with independent-particle optics (28 atoms, 72 k-points, 1 k-point for the optics, 61 empty bands, spin-polarised): 54 s on 16 vCPUs (Intel Xeon).", "Together these used 79 vCPU-minutes."]}}